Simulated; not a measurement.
{"formula": "Sc2PdSi2", "space_group": "C2/m", "property": "band gap", "method": {"name": "HSE06, without phonons or spin–orbit coupling", "program": "dft", "known_error": "In our tests HSE06 closed several narrow gaps, of up to 0.3 eV, and an optical one of 0.75 eV. A zero can also be false where the real crystal has a lower symmetry."}, "notes": ["The remaining notes are on the crystal's structure and ground state.", "r²SCAN can give a metal moments that are too large, or that the real one lacks, and can choose the wrong order."], "values": {"band_gap_eV": 0.0, "sizes_of_the_largest_moments_within_atomic_spheres_μB": {"Sc": 0.18}}, "structure": {"cell": {"a": 10.097, "b": 4.057, "c": 9.551, "beta": 117.95}, "sites": [["Sc", "4i", 0.0033, 0, 0.1788], ["Sc", "4i", 0.1835, 0, 0.6026], ["Pd", "4i", 0.2781, 0, 0.1375], ["Si", "4i", 0.3681, 0, 0.9307], ["Si", "4i", 0.4773, 0, 0.615]], "relaxed_in": "r²SCAN", "starting_structure": "a calculated one from the Alexandria database"}, "ground_state": {"method": "r²SCAN", "program": "dft", "energy_above_hull_meV_per_atom": 13, "band_gap_eV": 0.0, "magnetic_order": "ferromagnetic"}, "notes_on_the_results": {"notes": ["Neither spin has a gap at the Fermi level in HSE06."]}, "run_times": {"this_property": ["HSE06 single point with band energies (10 atoms, 100 k-points, bands at 9 k-points, spin-polarised): 57 s on 16 vCPUs (AMD EPYC)."]}}